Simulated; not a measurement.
{"formula": "RuSi", "space_group": "P2_13", "property": "a dopant's or impurity's charge states, levels and formation energy", "of": {"defect": "interstitial Li"}, "series": ["Guests between the atoms in RuSi (P2_13)", "Li between the atoms in different crystals"], "results": {"r²SCAN": {"method": {"name": "r²SCAN supercell at one k-point, searched from several starting structures in PBEsol, corrected for its size, and set against HSE06's band edges, with the energies of the states that are stable or nearly so from a larger supercell of 160 atoms at four k-points", "program": "VASP 6.6.1 for the supercells and the alignment of the band edges, and our DFT code for the host's permittivities, gap in HSE06 and competing phases, with our own scripts for the search, the relaxations and the size correction", "known_error": "As it's run here, against 10 measured levels of interstitials (all in Si or Ge), this method was 0.08 eV off on average, or 7% of the gap (18% at worst), where guessing mid-gap is 27% off. Any that it didn't find in the gap (2) count as at its edge. That passed our mark. For impurities of all sorts it missed our pass mark in Ge, since it lacked over a fifth of the levels and it often mistook the change from one guest to another: 29 levels were 24% of the gap off on average, and mostly too high. The tests of the method as it's run here weren't blind: the calculation, and our rules for which values count, were refined after results on those cases had been seen, though nothing was fitted to them. Formation energies were checked only for 8 interstitial 3d metals in Si, and were 0.43 eV (16%) from measured ones on average, and mostly too low.", "formation_energies": "They are VASP's, all lowered by 0.10 eV, which is our DFT code's difference from it on single points at a charge of +1, each with its own elements. That is because VASP's PAW files here are lighter."}, "values": {"host_band_gap_in_HSE06_eV": 0.74, "stable_charges": [1, 0], "further_charges_may_be_stable": true, "transition_levels": [{"charges": "+1/0", "above_valence_band_eV": 0.65, "below_conduction_band_eV": 0.09, "kind": "probably a shallow donor"}], "formation_energy_with_fermi_level_at_valence_band_top_eV": {"+1": 2.54, "0": 3.19}, "formation_energy_with_fermi_level_in_mid_gap_eV": 2.91, "growth_for_these_energies": {"favours_the_defect": "most", "chemical_potentials_from_elements_at_0_K_eV": {"Li": -0.33}, "in_equilibrium_with": ["solid LiRu₂Si₂ from Alexandria"]}, "unpaired_electrons": {"+1": 0, "0": 1}}, "bader_charges": {"method": "Bader's partition of r²SCAN's density in our DFT code, on VASP's structures and spins, in units of e. They are usually much smaller than formal charges.", "by_the_cell's_charge": {"+1": {"guest": 0.77, "nearest_neighbours": [{"element": "Ru", "count": 4, "mean_charge": -0.81, "in_the_perfect_crystal": -0.77}, {"element": "Si", "count": 3, "mean_charge": 0.63, "in_the_perfect_crystal": 0.77}]}, "0": {"guest": 0.77, "nearest_neighbours": [{"element": "Ru", "count": 4, "mean_charge": -0.83, "in_the_perfect_crystal": -0.77}, {"element": "Si", "count": 3, "mean_charge": 0.61, "in_the_perfect_crystal": 0.77}]}}}, "second_code": {"method": "Our DFT code repeated the stable states in r²SCAN as single points on VASP's structures and spins, with its own PAW files and its own energies of the elements. It then searched each for a lower electronic state, with the spin free and the atoms held. The structures, the band edges, any change in a larger supercell and any hydrogen-like estimate are taken from the first calculation, so those aren't checked.", "levels_above_valence_band": {"(+1/0)": {"VASP_eV": 0.65, "dft_eV": 0.65, "difference_as_percent_of_the_gap": -0.7}}, "formation_energy_from_the_elements_in_mid_gap": {"VASP_eV": 2.68, "dft_eV": 2.58, "difference_as_percent": -3.6}, "search_by_charge": {"+1": "It found no state more than 0.05 eV lower.", "0": "It found no state more than 0.05 eV lower."}}}, "HSE06": {"method": {"name": "HSE06 supercell at one k-point, with the atoms relaxed from where r²SCAN left them after a search in PBEsol, and corrected for its size, with r²SCAN's changes of energy in a larger supercell of 160 atoms at four k-points", "program": "Our DFT code, after the semilocal runs in VASP 6.6.1, with our own scripts for the search, the relaxations and the size correction", "known_error": "As it's run here, against 9 measured levels of interstitials (all in Si or Ge), this method was 0.13 eV off on average, or 12% of the gap (28% at worst), where guessing mid-gap is 26% off. Any that it didn't find in the gap (2) count as at its edge. That missed our pass mark, since it lacked over a fifth of the levels. It gave no value for 1 more. For impurities of all sorts it missed our pass mark in Ge, since it lacked over a fifth of the levels and it often mistook the change from one guest to another: 30 levels were 24% of the gap off on average, and mostly too high. The tests of the method as it's run here weren't blind: the calculation, and our rules for which values count, were refined after results on those cases had been seen, though nothing was fitted to them."}, "values": {"host_band_gap_eV": 0.74, "stable_charges": [1, 0], "further_charges_may_be_stable": true, "transition_levels": [{"charges": "+1/0", "above_valence_band_eV": 0.47, "below_conduction_band_eV": 0.27, "doubt": "One of its states may have a widely spread carrier, so it is less sure"}]}}, "DD-RSH-CAM": {"method": {"name": "DD-RSH-CAM supercell at one k-point, with the atoms relaxed from where r²SCAN left them after a search in PBEsol, and corrected for its size, with r²SCAN's changes of energy in a larger supercell of 160 atoms at four k-points", "program": "Our DFT code, after the semilocal runs in VASP 6.6.1, with our own scripts for the search, the relaxations and the size correction", "known_error": "As it's run here, against 9 measured levels of interstitials (all in Si or Ge), this method was 0.23 eV off on average, or 20% of the gap (54% at worst), and mostly too high, where guessing mid-gap is 26% off. Any that it didn't find in the gap (2) count as at its edge. That missed our pass mark, since it lacked over a fifth of the levels. It gave no value for 1 more. For impurities of all sorts it missed our pass mark in Ge, since it lacked over a fifth of the levels and it often mistook the change from one guest to another: 30 levels were 23% of the gap off on average, and mostly too high. The tests of the method as it's run here weren't blind: the calculation, and our rules for which values count, were refined after results on those cases had been seen, though nothing was fitted to them."}, "values": {"host_band_gap_eV": 0.47, "stable_charges": [1, 0], "further_charges_may_be_stable": true, "transition_levels": [{"charges": "+1/0", "below_conduction_band_eV": 0.18, "doubt": "One of its states may have a widely spread carrier, so it is less sure"}]}}}, "formation_energy_from_the_elements_in_mid_gap": {"about": "The guest comes from its element at 0 K, and any atom that it replaces returns to its own, so no compound limits their chemical potentials. The Fermi level is in the middle of HSE06's gap, and each method has its own lowest charge there. The elements have r²SCAN's structures and magnetic orders in each method, but for weak moments and moves worth under 0.05 eV, and any change that r²SCAN found in a larger supercell is added in each. Unless it's noted otherwise, the r²SCAN and rev-vdW-DF2 values are VASP's, shifted by our DFT code's difference from it on single points in r²SCAN. The HSE06 value comes from the same code and supercells as its levels, with no dispersion forces. The rev-vdW-DF2 value comes from single points in VASP on r²SCAN's structures and spins, at each charge within 0.5 eV of the lowest in r²SCAN. HSE06's and rev-vdW-DF2's formation energies haven't been checked against measurements.", "r²SCAN": {"program": "VASP, shifted towards our DFT code", "charge": 1, "energy_eV": 2.58}, "HSE06": {"program": "our DFT code", "charge": 1, "energy_eV": 2.68, "by_charge_with_fermi_level_at_valence_band_top_eV": {"+1": 2.31, "0": 2.79}}, "rev-vdW-DF2": {"program": "VASP, shifted towards our DFT code", "charge": 1, "energy_eV": 2.63}, "agreement": {"on_the_sign": "they agree", "spread_eV": 0.1, "spread_as_percent_of_the_mean_size": 4}}, "explaining_quantities": {"about": "These are for the first supercell, and the charges that came out stable, except those whose energy is only an estimate. Each functional relaxes from the last one's structure, and stops once it's predicted to gain under 8 meV more (16 in r²SCAN, after its first step), so distances may be a few hundredths of an Å off its own minimum, or still the last one's. One k-point can split bonds that should be equal, by as much as 6% for a soft centre in a narrow gap, and so a splitting of that size doesn't show a real distortion. A guest's move off its site may be false too. Orbitals are Kohn–Sham ones at the supercell's one k-point, which misses the band edges, and count from that functional's own valence-band top with no correction for the cell's charge, so they aren't transition levels. The nearest atoms needn't all be bonded.", "host_band_edges_on_r²SCAN's_structure_with_the_mean_potentials_aligned": {"r²SCAN": {"valence_band_top_eV": 0.0, "conduction_band_bottom_eV": 0.29}, "HSE06": {"valence_band_top_eV": -0.31, "conduction_band_bottom_eV": 0.43}}, "host_static_permittivity_in_r²SCAN_principal_values": [49.6, 49.6, 49.6], "r²SCAN": {"moments_and_shares": "within VASP's atomic spheres", "by_charge": {"+1": {"no_atom_moved_in_this_functional": true, "nearest_atoms_Å": {"Si": [2.03, 2.03, 2.05], "Ru": [2.38, 2.38, 2.39, 2.42]}, "largest_move_of_a_host_atom_Å": 0.34, "the_cell's_moment_μB": 0, "highest_filled_orbital": {"eV": -0.09, "percent_on_the_guest": 0}, "lowest_empty_orbital": {"eV": 0.22, "percent_on_the_guest": 0}}, "0": {"no_atom_moved_in_this_functional": true, "nearest_atoms_Å": {"Si": [2.04, 2.04, 2.05], "Ru": [2.38, 2.39, 2.39, 2.42]}, "largest_move_of_a_host_atom_Å": 0.34, "the_cell's_moment_μB": 1, "moment_on_the_guest_μB": 0.0, "highest_filled_orbital": {"eV": 0.15, "percent_on_the_guest": 0}, "lowest_empty_orbital": {"eV": 0.27, "percent_on_the_guest": 0}}}}, "HSE06": {"moments_and_shares": "Hirshfeld's and Voronoi's, in our DFT code", "by_charge": {"+1": {"nearest_atoms_Å": {"Si": [2.03, 2.03, 2.03], "Ru": [2.38, 2.38, 2.39, 2.42]}, "largest_move_of_a_host_atom_Å": 0.33, "the_cell's_moment_μB": 0, "highest_filled_orbital": {"eV": -0.16, "percent_on_the_guest": 1}, "lowest_empty_orbital": {"eV": 0.7, "percent_on_the_guest": 0}}, "0": {"nearest_atoms_Å": {"Si": [2.03, 2.03, 2.04], "Ru": [2.39, 2.39, 2.4, 2.43]}, "largest_move_of_a_host_atom_Å": 0.34, "the_cell's_moment_μB": 1, "moment_on_the_guest_μB": 0.0, "highest_filled_orbital": {"eV": 0.12, "percent_on_the_guest": 0}, "lowest_empty_orbital": {"eV": 0.73, "percent_on_the_guest": 0}}, "-1": {"is_settled": false, "nearest_atoms_Å": {"Si": [2.04, 2.04, 2.05], "Ru": [2.39, 2.4, 2.41, 2.43]}, "largest_move_of_a_host_atom_Å": 0.36, "the_cell's_moment_μB": 0, "highest_filled_orbital": {"eV": 0.17, "percent_on_the_guest": 0}, "lowest_empty_orbital": {"eV": 0.75, "percent_on_the_guest": 0}}}}, "DD-RSH-CAM": {"moments_and_shares": "Hirshfeld's and Voronoi's, in our DFT code", "by_charge": {"+1": {"nearest_atoms_Å": {"Si": [2.03, 2.03, 2.04], "Ru": [2.38, 2.38, 2.39, 2.42]}, "largest_move_of_a_host_atom_Å": 0.33, "the_cell's_moment_μB": 0, "highest_filled_orbital": {"eV": -0.11, "percent_on_the_guest": 1}, "lowest_empty_orbital": {"eV": 0.41, "percent_on_the_guest": 0}}, "0": {"nearest_atoms_Å": {"Si": [2.04, 2.04, 2.04], "Ru": [2.38, 2.39, 2.4, 2.43]}, "largest_move_of_a_host_atom_Å": 0.34, "the_cell's_moment_μB": 1, "moment_on_the_guest_μB": 0.0, "highest_filled_orbital": {"eV": 0.11, "percent_on_the_guest": 0}, "lowest_empty_orbital": {"eV": 0.44, "percent_on_the_guest": 0}}, "-1": {"is_settled": false, "nearest_atoms_Å": {"Si": [2.04, 2.05, 2.05], "Ru": [2.39, 2.4, 2.41, 2.43]}, "largest_move_of_a_host_atom_Å": 0.36, "the_cell's_moment_μB": 0, "highest_filled_orbital": {"eV": 0.12, "percent_on_the_guest": 0}, "lowest_empty_orbital": {"eV": 0.47, "percent_on_the_guest": 0}}}}}, "structure": {"host": {"relaxed_in": "r²SCAN", "relaxed_by": "our DFT code", "cell": {"a": 4.705}, "sites": [["Ru", "4a", 0.1206, 0.1206, 0.1206], ["Si", "4a", 0.4124, 0.4124, 0.4124]], "starting_structure": "a calculated one from the Materials Project"}, "defect_in_r²SCAN": {"supercell_vectors_Å": [[0.0, -4.705, -9.41], [-9.41, 0.0, 4.705], [-4.705, 9.41, 0.0]], "the_16_nearest_atoms_from_the_guest_by_charge_Å": {"+1": [["Si", 1.43, 1.37, -0.44], ["Si", 0.41, -1.44, 1.38], ["Si", -1.39, -0.42, -1.44], ["Ru", -0.96, 2.16, -0.23], ["Ru", 0.22, 0.96, 2.17], ["Ru", -2.17, -0.24, 0.96], ["Ru", 1.39, -1.4, -1.4], ["Ru", 2.53, -0.26, 1.0], ["Ru", 0.24, 1.0, -2.54], ["Ru", -1.0, -2.54, -0.26], ["Si", -1.97, 1.96, 1.96], ["Si", 0.36, 3.51, 1.16], ["Si", -1.17, -0.38, 3.51], ["Si", -3.52, 1.16, -0.38], ["Si", 3.55, -0.39, -1.21], ["Si", 1.2, -3.56, -0.4]], "0": [["Si", 0.41, -1.43, 1.39], ["Si", 1.44, 1.38, -0.43], ["Si", -1.39, -0.43, -1.44], ["Ru", -0.96, 2.17, -0.22], ["Ru", 0.23, 0.96, 2.17], ["Ru", -2.18, -0.25, 0.96], ["Ru", 1.4, -1.4, -1.39], ["Ru", 0.26, 0.99, -2.53], ["Ru", -0.99, -2.54, -0.26], ["Ru", 2.53, -0.26, 1.01], ["Si", -1.97, 1.95, 1.97], ["Si", -3.51, 1.17, -0.37], ["Si", 0.37, 3.51, 1.17], ["Si", -1.17, -0.37, 3.52], ["Si", 3.56, -0.4, -1.2], ["Si", 0.39, -1.21, -3.56]]}}}, "notes": {"on all the methods": ["Charges from +1 to −1 were calculated, in a supercell of 72 atoms whose images lie 10.5 Å apart. There, at one mean-value k-point, away from Γ, VASP relaxed 89 defect structures with PBEsol, and then, with r²SCAN, the best at each charge that the defect held. A relaxation stops, often at its first step in the second functional, once it is predicted to gain under 4 meV more in the first or 8 meV in the second (16 after its first step), and that gain is counted. One that runs out of steps may have up to 50 meV left. The size correction (after Kumagai and Oba) uses a static permittivity of 50. Across a direct gap of only 0.43 eV that permittivity may be too large, and so the correction too small. Of the structures in PBEsol, 72 began from random places, at charges of +1, 0 and −1, and 27 of these came to no usable end. An earlier best structure at each such charge was also relaxed further in PBEsol, towards a tolerance of 0.2 meV. Where PBEsol left other forms near the best there, the lowest few were relaxed in r²SCAN too. That stage found no clearly lower state that is counted.", "Only its likeliest places and some random ones were calculated, so a lower one may have been missed.", "A guest that takes a host atom's site, and leaves that atom between the others, can count as this defect too, but the search often misses such forms. The values aren't compared with those of the two as separate defects, which may cost less.", "Only the nearest neighbours are listed, so longer bonds may be left out.", "Every value leaves out spin–orbit coupling, which in r²SCAN narrows the host's gap by 0.07 eV (25%).", "The host was relaxed with its symmetry kept. On a coarser k-mesh that both codes took, VASP's gap with the supercell's PAW files differs from our DFT code's in HSE06 by −0.002 eV (−0.3%), and in DD-RSH-CAM by −0.002 eV (−0.4%).", "DD-RSH-CAM's share of exact exchange comes from the electronic permittivity in r²SCAN, and wasn't made self-consistent. Fitted to the screening in the random-phase approximation on r²SCAN's bands, its inverse range is 1.54 Å⁻¹.", "The search can still miss a lower structure. In 91 settled defects of a random sample, twelve further random starting structures at each charge that they held lowered the least energy at some Fermi level by over 0.1 eV in 11, in r²SCAN's first supercell. The median of those falls was 0.4 eV (17% of the gap), and the largest 1.9 eV. Counting unstable charges too, 27 of 424 states fell by over 0.1 eV. This record's search had one more round than was tested there, and how often that still misses a structure wasn't measured.", "To scale any error here, 0.1 eV is 13% of this crystal's gap in HSE06. The tests and other runs of ours that the methods' notes cite mostly used earlier builds of the programs."], "on r²SCAN": ["Aligned by the mean electrostatic potential, HSE06's valence-band top lies 0.31 eV below r²SCAN's, and its conduction-band bottom 0.14 eV above r²SCAN's, whose gap is 0.29 eV with the supercell's settings. Unless it is said below, a deep level stays put while those edges move, so its depth changes by that edge's shift.", "With r²SCAN, VASP also relaxed the states that are stable or nearly so in a larger supercell, of 160 atoms whose images lie 14.1 Å apart, and corrected them likewise. That changed their energies by −0.01 eV at +1 and +0.02 eV at 0. In that cell they and the perfect crystal were last relaxed with four k-points in place of one, which by itself changed their energies by up to 0.01 eV, except that a state with a trapped or a widely spread carrier kept one, and takes that change from a state without it. The results include those changes, while the structures are the first cell's. Any other charge takes the change of the nearest one that was repeated. Counting from the valence-band top, the first cell alone gave (+1/0) at 0.61 eV.", "At a charge of 0 the electron has a wide orbital made of the band's own states, so that electron's energy is counted from the conduction-band bottom, and moves with it from r²SCAN to HSE06.", "At a charge of +1, it has 3 Si at 2.04 Å and 4 Ru at 2.38 to 2.42 Å. At a charge of 0, with one unpaired electron and 55% of the atoms' spin on eight Ru, it has 3 Si at 2.04 Å and 4 Ru at 2.38 to 2.42 Å.", "From its element at 0 K, whatever else that would form, it costs 0.33 eV less.", "These further numbers aren't settled. A state at a charge of −1 isn't counted, since a carrier is too loosely held for this method to be trusted on its energy. If it is counted, then by r²SCAN's own states, at +1, 0 and −1, (0/−1) lies 0.03 eV below the conduction-band bottom. A carrier in a wide orbital is counted from its band edge there, and moves with it from r²SCAN to HSE06. The energy of so spread an electron depends on the cell. At its one k-point, the perfect crystal's lowest empty level lies 0.01 eV above the conduction-band bottom.", "The level (+1/0) is probably shallow, since nearly all of its depth is the correction for the cell's size.", "The chemical potentials rest on energies at 0 K in r²SCAN, by our DFT code, of the elements, the host and any competing phases, each relaxed within its symmetry and searched for lower magnetic states in small cells. Those phases were picked from lists of known and predicted crystals by earlier calculations and learned potentials' estimates, so one may have been missed. Unmeasured cells that seem to be only the host with a little of the guest weren't counted.", "The potentials depend on a compound of which our lists have no measured structure. If it isn't really so stable, the defect would usually cost less."], "on HSE06": ["Our DFT code then relaxed the perfect cell and three of the defect's structures in HSE06, on the same lattice. The perfect cell's atoms moved by up to 0.02 Å, which gained 0.09 eV, and the defect's structures were given the same moves beforehand. The valence-band top and the gap of 0.74 eV are HSE06's by our DFT code for the crystal's own cell, whose atoms were relaxed likewise, but on a k-mesh and with its symmetry kept. That hardly changed the gap.", "A carrier that is widely spread in r²SCAN isn't shown to be localised in the hybrid. Such an electron's level is less sure.", "A charge of −1 isn't counted, since its last carriers may belong to the host, and stay near the defect only in so small a cell. But it may be a real state of the defect.", "At each structure's end our DFT code searched for a lower electronic state, with the net spin free. The atoms were held in that search, so it can miss a state that is lower only once they have moved. At a charge of −1 the state that counts is that search's, with opposed moments and no net spin, and lies 0.07 eV below the state with no net spin from which the search began, which is part of its gain on relaxing.", "With r²SCAN, VASP also relaxed the states that are stable or nearly so in a larger supercell, of 160 atoms whose images lie 14.1 Å apart, and corrected them likewise. That changed their energies by −0.01 eV at +1 and +0.02 eV at 0. In that cell they and the perfect crystal were last relaxed with four k-points in place of one, which by itself changed their energies by up to 0.01 eV, except that a state with a trapped or a widely spread carrier kept one, and takes that change from a state without it. HSE06 wasn't run in that cell, and its energies at those charges are given the same changes. Any other charge takes the change of the nearest one that was repeated.", "As the Fermi level rises through the gap, the defect's charge seems to go from +1 to 0, then −1. (+1/0) lies 0.47 eV above the valence-band top and 0.27 eV below the conduction-band bottom. (0/−1) isn't settled, and came out 0.51 eV above the valence-band top and 0.23 eV below the conduction-band bottom.", "Counting from the valence-band top, the study from r²SCAN's energies, in the same gap, has (+1/0) at 0.65 eV.", "At a charge of +1, it has 3 Si at 2.03 Å and 4 Ru at 2.38 to 2.42 Å. At a charge of 0, with one unpaired electron and 62% of the atoms' spin on four Ru, it has 3 Si at 2.03 Å and 4 Ru at 2.39 to 2.43 Å. At a charge of −1, it has 3 Si at 2.04 Å and 4 Ru at 2.39 to 2.43 Å.", "The defect's own relaxation in HSE06 gained 0.02 eV at +1, 0.04 eV at 0 and 0.10 eV at −1.", "The following capture's numbers are only for information, and aren't settled, since a carrier has a wide orbital, which so small a cell confines. At a charge of 0 the defect can capture a hole from the valence-band top, which frees 0.47 eV. The atoms then move, by 1.1 amu^½ Å in mass-weighted distance, and give 0.11 eV to phonons, so the emission peaks at 0.36 eV. By the forces that set off that motion, the phonons' mean energy is 35 meV, and so the Huang–Rhys factor is 3.2. That makes the band 0.15 eV wide at half its height in the cold, and 0.19 eV at 300 K. The two states' parabolas cross 0.28 eV up, which is the classical barrier to capture without light. Any error in HSE06's gap passes into these energies.", "At a charge of −1 the defect has more electrons than its kind usually holds. The extra electrons may be trapped on the host's atoms beside it, and no run shows whether they would be lower if trapped far away."], "on DD-RSH-CAM": ["Our DFT code then relaxed the perfect cell and three of the defect's structures in DD-RSH-CAM, on the same lattice. The perfect cell's atoms moved by up to 0.01 Å, which gained 0.03 eV, and the defect's structures were given the same moves beforehand. The valence-band top and the gap of 0.47 eV are DD-RSH-CAM's by our DFT code for the crystal's own cell, whose atoms were relaxed likewise, but on a k-mesh and with its symmetry kept. That hardly changed the gap. DD-RSH-CAM's share of exact exchange falls from 100% at short range to 3% at long range, which is the inverse of the crystal's electronic permittivity, and is half way between at 0.3 Å. Where a band edge is made of d levels whose shell isn't full, DD-RSH-CAM's gap can be far too wide: by 1 to 3 eV in the monoxides from MnO to NiO (Liu et al., 2020, J. Phys.: Condens. Matter 32, 015502). In our tests it is 0.7 eV too wide in TiO₂, whose shell is empty, and in LiCoO₂, whose cobalt has no moment, it is 6.5 eV where HSE06 gives 4.2.", "A carrier that is widely spread in r²SCAN isn't shown to be localised in the hybrid. Such an electron's level is less sure.", "A charge of −1 isn't counted, since its last carriers may belong to the host, and stay near the defect only in so small a cell. But it may be a real state of the defect.", "At each structure's end our DFT code searched for a lower electronic state, with the net spin free. The atoms were held in that search, so it can miss a state that is lower only once they have moved. At a charge of −1 the state that counts is that search's, with opposed moments and no net spin, and lies 0.03 eV below the state with no net spin from which the search began, which is part of its gain on relaxing.", "With r²SCAN, VASP also relaxed the states that are stable or nearly so in a larger supercell, of 160 atoms whose images lie 14.1 Å apart, and corrected them likewise. That changed their energies by −0.01 eV at +1 and +0.02 eV at 0. In that cell they and the perfect crystal were last relaxed with four k-points in place of one, which by itself changed their energies by up to 0.01 eV, except that a state with a trapped or a widely spread carrier kept one, and takes that change from a state without it. DD-RSH-CAM wasn't run in that cell, and its energies at those charges are given the same changes. Any other charge takes the change of the nearest one that was repeated.", "As the Fermi level rises through the gap, the defect's charge seems to go from +1 to 0, then −1. (+1/0) lies 0.28 eV above the valence-band top and 0.18 eV below the conduction-band bottom. (0/−1) isn't settled, and came out 0.32 eV above the valence-band top and 0.14 eV below the conduction-band bottom.", "Counting from the valence-band top, the study from r²SCAN's energies, in HSE06's gap of 0.7 eV, has (+1/0) at 0.65 eV. That puts (+1/0) 0.09 eV below HSE06's conduction-band bottom.", "At a charge of +1, it has 3 Si at 2.03 Å and 4 Ru at 2.38 to 2.42 Å. At a charge of 0, with one unpaired electron and 49% of the atoms' spin on five Ru, it has 3 Si at 2.04 Å and 4 Ru at 2.38 to 2.43 Å. At a charge of −1, it has 3 Si at 2.05 Å and 4 Ru at 2.39 to 2.43 Å.", "The defect's own relaxation in DD-RSH-CAM gained 0.01 eV at +1, 0.01 eV at 0 and 0.05 eV at −1.", "The following capture's numbers are only for information, and aren't settled, since a carrier has a wide orbital, which so small a cell confines. At a charge of 0 the defect can capture a hole from the valence-band top, which frees 0.28 eV. The atoms then move, by 0.8 amu^½ Å in mass-weighted distance, and give 0.06 eV to phonons, so the emission peaks at 0.22 eV. They relax too little within the cell for the phonons' energy to be told from noise, but by a classical estimate the band is 0.13 eV wide at half its height at 300 K. As it came, that energy is 32 meV, for a Huang–Rhys factor of 1.9, which is only for information. The two states' parabolas cross 0.21 eV up, which is the classical barrier to capture without light. Any error in DD-RSH-CAM's gap passes into these energies.", "At a charge of −1 the defect has more electrons than its kind usually holds. The extra electrons may be trapped on the host's atoms beside it, and no run shows whether they would be lower if trapped far away."]}, "run_times": ["HSE06 single point, with a search for lower states, in our DFT code, 2 runs (72 to 73 atoms): 152 to 458 s each on 8 vCPUs (AMD EPYC, Intel Xeon).", "HSE06 relaxation, with a search for lower states, in our DFT code, 4 runs (72 to 73 atoms): 277 to 5,075 s each on 8 vCPUs (AMD EPYC, Intel Xeon).", "HSE06 band edges of the host in our DFT code (8 atoms): 9 s on 16 vCPUs (AMD EPYC).", "HSE06 relaxation of the host's own cell in our DFT code (8 atoms): 15 s on 8 vCPUs (AMD EPYC).", "HSE06 band edges of the host in our DFT code (8 atoms): 16 s on 8 vCPUs (Intel Xeon).", "DD-RSH-CAM single point, with a search for lower states, in our DFT code, 2 runs (72 to 73 atoms): 269 to 1,196 s each on 8 vCPUs (Intel Xeon).", "DD-RSH-CAM relaxation, with a search for lower states, in our DFT code, 4 runs (72 to 73 atoms): 346 to 1,751 s each on 8 vCPUs (AMD EPYC, Intel Xeon).", "DD-RSH-CAM band edges of the host in our DFT code (8 atoms): 11 s on 16 vCPUs (AMD EPYC).", "DD-RSH-CAM relaxation of the host's own cell in our DFT code (8 atoms): 20 s on 8 vCPUs (AMD EPYC).", "DD-RSH-CAM band edges of the host in our DFT code (8 atoms): 23 s on 8 vCPUs (AMD EPYC).", "HSE06 single point of a reference in our DFT code (1 atoms): 9 s on 8 vCPUs (Intel Xeon).", "r²SCAN single point, with a search for lower states, in our DFT code, 3 runs (72 to 73 atoms): 92 to 265 s each on 8 vCPUs (AMD EPYC, Intel Xeon).", "r²SCAN single point of a reference in our DFT code (1 atoms): 2 s on 8 vCPUs (AMD EPYC)."]}